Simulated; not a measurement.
{"material": "Cd₀.₃₇₅Mg₀.₆₂₅S/GaAs₀.₄₃₇₅P₀.₅₆₂₅ on Ge(110)", "family": "junctions between semiconductors of different families", "design": {"substrate": "Ge", "face": "110", "first": "Cd0.375Mg0.625S", "second": "GaAs0.4375P0.5625"}, "method": "VASP, version 6.6.1. Each layer is strained to the substrate's lattice and relaxed in r²SCAN+rVV10, an alloy as one quasirandom cell of 32 atoms. Its band edges are HSE06's, plus the shift that spin–orbit coupling gives the valence edge at Γ in r²SCAN. An alloy's conduction edge is the centre of its lowest valley, by our own unfolding of the cell's states. A cubic alloy's valence edge comes from the centre of its cell's three top levels, which our own code splits again by the standard three-band formula, with the parent crystals' calculated splitting under that strain and the cell's own strength of spin–orbit coupling. A superlattice of the two, of 24 to 128 atoms and relaxed in r²SCAN, lines them up by the electrostatic potential at its inner atoms. Our own optimiser moves the atoms, and a step whose electrons don't converge is discarded and repeated with another algorithm.", "check_against_measurements": {"summary": "Against 14 measured junctions between families, the barrier for holes missed by 0.38 eV on average and by up to 0.75. Ten have germanium or its tin alloy as one side, six of them from one laboratory, and all ten steps came out too large in size. Only two join a III–V to a II–VI, and both came out about 0.2 eV too small. The other two, with silicon and copper chloride, came out 0.6 eV too small, and silicon-rich layers were left out of these rules after that was seen. Ten were measured on (001), where the offset depends on the interface's make-up, and all were calculated on (110). Barriers for electrons missed by 0.34 on average, their changes were no better than predicting none, and the gaps weren't scored.", "properties": {"barrier for holes": {"bar": "missed, with values 0.38 eV off on average against a bar of 0.34, though its error in a change is 0.17 where predicting no change has 0.49", "least_change_taken_as_resolved": "0.65 eV"}}, "failed": {"barrier for electrons": "an error in a change of 0.34 eV, against a bar of 0.17 and 0.33 for predicting no change"}}, "no_result": "The relaxation of Cd₀.₃₇₅Mg₀.₆₂₅S did not settle in 14 steps.", "run_times": ["r²SCAN+rVV10 relaxation of a strained layer in VASP, with no result: 4,336 s on 16 vCPUs (Intel Xeon).", "r²SCAN+rVV10 relaxation of a strained layer in VASP (32 atoms): 1,295 s on 16 vCPUs (AMD EPYC)."]}